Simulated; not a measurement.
{"formula": "CuInTeO6", "space_group": "P4_2nm", "property": "band gap and magnetic moments under pressure", "method": {"name": "r²SCAN, from cells of slightly less and more volume with the shape and atoms relaxed, at 0 K", "program": "dft", "known_error": "In our tests of r²SCAN on nine mostly stiff crystals without moments, the gap's dE/d ln V was on average 1.0 eV from the measured one and its dE/dP 7 meV per GPa, though a soft crystal's error per GPa can be many times that, and those tests say nothing of a magnet's slopes."}, "notes": ["The slopes leave out spin–orbit coupling, which can change them.", "The remaining notes are on the crystal's structure and ground state.", "r²SCAN can choose the wrong magnetic order, or give one to a crystal that really has none."], "caution": "The crystal's structure or ground state is in some doubt; see the notes after the results.", "structure": {"cell": {"a": 4.68, "c": 9.326}, "sites": [["Cu", "2a", 0, 0, 0], ["In", "2a", 0, 0, 0.3312], ["Te", "2a", 0, 0, 0.6653], ["O", "4c", 0.1809, 0.1809, 0.8282], ["O", "4c", 0.1983, 0.1983, 0.5132], ["O", "4c", 0.2072, 0.2072, 0.1583]], "relaxed_in": "r²SCAN", "starting_structure": "a calculated one from the Alexandria database"}, "values": {"gap_slope_with_pressure_meV_per_GPa": 25.5, "gap_slope_with_log_volume_eV": -4.56, "least_direct_gap_slope_with_log_volume_eV": -4.87, "log_moment_slope_with_log_volume": -0.09, "hydrostatic_bulk_modulus_GPa": 179}, "ground_state": {"method": "r²SCAN", "program": "dft", "energy_above_hull_meV_per_atom": 61, "band_gap_eV": 0.71, "band_gap_with_spin_orbit_eV": 0.7, "magnetic_order": "antiferromagnetic"}, "notes_on_the_results": {"notes": ["With 2% less and more volume (steps of 0.02 in ln V), and the shape and atoms relaxed, in the same magnetic order, the pressure changes by +3.76 and −3.39 GPa, which is a bulk modulus of 179 GPa. Each 1% of volume changes a by 0.39% and c by 0.22%.", "The r²SCAN gap changes by +94 meV when squeezed and by −89 meV when stretched, so dE/d ln V is −4.56 eV and dE/dP is 25.5 meV per GPa.", "The least direct gap changes by +99 meV when squeezed and by −95 meV when stretched, so its dE/d ln V is −4.87 eV and its dE/dP is 27.2 meV per GPa.", "The integral of the spin density's size, which is 0.21 μB per atom, changes by +0.17% when squeezed and by −0.19% when stretched, so d ln m/d ln V is −0.09.", "The remaining notes are on the crystal's structure and ground state.", "Without a U, the gap in r²SCAN of a compound with moments on an open d shell can be several times too narrow."]}, "run_times": {"this_property": ["r²SCAN relaxation in a fixed cell, 7 runs (36 atoms, 90 k-points, spin-polarised): from 1.7 min (2 steps) to 3.3 min (4 steps) on 16 vCPUs (Intel Xeon), summing to 16 min.", "r²SCAN single point with band energies, 3 runs (36 atoms, 90 k-points, spin-polarised): from 86 s (bands at 47 k-points) to 2.5 min (bands at 81 k-points) on 16 vCPUs (Intel Xeon), summing to 5.7 min.", "Together these used 5.7 vCPU-hours."]}}